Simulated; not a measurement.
{"formula": "Cd2MnBr6", "space_group": "P-31m", "property": "relaxed structure and formation energy", "method": {"name": "r²SCAN+U+rVV10 (U = 1.7 eV on Mn)", "program": "dft", "known_error": "On oxides and halides with a U in our tests, it missed measured formation enthalpies by 0.03 eV per atom and volumes by 2% on average. Its competing phases and elements may have used any of our builds. Put on one zero, their energies agreed within 0.13 meV per atom in nine of ten, but about one magnetic run in fifty ended in another state."}, "notes": ["A learned potential took the relaxation's first steps, and DFT finished it. No distortion of lower symmetry was looked for, except any that an order of spins or orbitals brings, so the crystal may be unstable against one.", "The hull is built from a list of measured and predicted phases of these elements, in the same method. Most of those were relaxed by a learned potential and then loosely by DFT, which in a few left the potential's cell as it was.", "The energies of the metals with a U, and of O₂, F₂ and Cl₂, each have a shift that is fitted to measured formation enthalpies.", "The formation energy is relative to hcp Cd, Mn's fitted energy and solid Br₂.", "Our list of phases has no other structure of this formula, so none was compared.", "Its gap is called direct or indirect in the zone of the magnetic cell, which is twice as large as the crystal's primitive cell and folds its bands.", "In our tests on five chlorides and bromides, the gap in r²SCAN with a U was up to 1.5 eV too narrow.", "r²SCAN+U+rVV10 can choose the wrong magnetic order, or give one to a crystal that really has none."], "values": {"formation_energy_eV_per_atom": -1.116, "energy_above_hull_meV_per_atom": 3, "band_gap_eV": 3.21, "gap_is_direct": false, "least_direct_gap_eV": 3.27, "density_g_per_cm3": 4.98, "volume_Å3_per_atom": 28.14, "magnetic_order": "antiferromagnetic", "kind_of_order_is_decided_in_this_method": true, "net_moment_μB_per_formula_unit": 0.0, "dimensions_of_bonding": 2, "is_polar": false, "nearest_neighbours_Å": {"Mn–Br": 2.71, "Cd–Br": 2.78}, "neighbours": {"Cd": "6 Br at 2.78 Å [CdBr₆ octahedron]", "Mn": "6 Br at 2.71 Å [MnBr₆ octahedron]", "Br": "1 Mn at 2.71 Å and 2 Cd at 2.78 Å"}, "shortest_distances_of_other_pairs_Å": {"Cd–Cd": 3.94, "Cd–Mn": 3.94}, "lowest_mixture_of_other_formulas": [{"formula": "CdBr2", "space_group": "P6_3mc", "share_of_atoms": 0.667, "formation_energy_eV_per_atom": -1.048, "structure_is_from": "the Materials Project"}, {"formula": "MnBr2", "space_group": "P-3m1", "share_of_atoms": 0.333, "formation_energy_eV_per_atom": -1.259, "structure_is_from": "the Materials Project"}], "energy_above_that_mixture_meV_per_atom": 3}, "structure": {"cell": {"a": 6.827, "c": 6.275}, "sites": [["Cd", "2c", "1/3", "2/3", 0], ["Mn", "1a", 0, 0, 0], ["Br", "6k", 0.3251, 0, 0.2471]], "relaxed_in": "r²SCAN+U+rVV10 (U = 1.7 eV on Mn)", "before_relaxation": {"source": "a calculated one, made by putting other elements into a structure from the Materials Project or the Crystallography Open Database and relaxing it with the learned potential PET-OMat", "space_group": "P-31m", "cell": {"a": 6.951, "c": 7.086}, "sites": [["Cd", "2c", "1/3", "2/3", 0], ["Mn", "1a", 0, 0, 0], ["Br", "6k", 0.3213, 0, 0.2181]]}}, "notes_on_the_results": {"notes": ["The lowest orders that were compared lie within 1 meV per magnetic atom of each other, so in this method the crystal would order only below about 10 K, if at all, unless other pairs of spins couple more strongly.", "Through its 6 Br, Cd shares edges with 3 Cd and 3 Mn. Through its 6 Br, Mn shares edges with 6 Cd.", "The strongest bonds, judged by their lengths, form layers, and the shortest contact between those is Br–Br at 3.87 Å.", "Occupations of the d shells' natural orbitals, out of 1 for each spin, with U = 1.7 eV on Mn: Mn, majority 1.00 × 5 and minority 0.10 × 2, 0.02 × 3."]}, "run_times": {"relaxation_and_ground_state": ["r²SCAN+U+rVV10 single point, 5 runs (spin-polarised): from 10 s (9 atoms, 4×4×4 k-mesh, light settings) to 22 s (18 atoms, 32 k-points, light settings) on 4 vCPUs (Intel Xeon), summing to 80 s.", "r²SCAN+U+rVV10 single point, 7 runs (spin-polarised, light settings): from 7 s (9 atoms, 192 k-points) to 22 s (18 atoms, 90 k-points) on 16 vCPUs (Intel Xeon), summing to 97 s.", "r²SCAN+U+rVV10 relaxation, 5 runs (spin-polarised): from 7 s (9 atoms, 4×4×4 k-mesh, 2 steps) to 30 s (18 atoms, 96 k-points, 2 steps) on 16 vCPUs, summing to 66 s.", "r²SCAN+U+rVV10 single point with band energies, 3 runs (18 atoms, 96 k-points, spin-polarised): from 36 s (bands at 10 k-points) to 53 s (bands at 74 k-points) on 16 vCPUs (Intel Xeon), summing to 2.2 min.", "Together these used 85 vCPU-minutes."]}}